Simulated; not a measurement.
{"material": "amorphous Al₀.₆Si₀.₄O₁.₂₄N₀.₃₁ on GaN", "family": "amorphous insulators on GaN and silicon carbide", "design": {"channel": "GaN", "host": "Al", "guest": "Si", "share": 0.4, "nitrogen": 0.2}, "what": "one periodic stack of amorphous Al₀.₆Si₀.₄O₁.₂₄N₀.₃₁ and GaN(0001), with two interfaces", "formula": "Al32Ga120H18N138O72Si21", "method": "Quenched from the melt with the learned potential PET-MAD, and partly relaxed in r²SCAN with the channel's inner planes held. The barriers use this stack's line-up, HSE06 edges for the channel, and dielectric-dependent PBE0 edges for the vibrating glass. The channel is two mirrored halves, whose backs are capped with hydrogen and face each other across a gap.", "check_against_measurements": {"summary": "Barriers for holes were compared with 18 photoemission values from three groups, mostly of simple oxides on GaN. A change of insulator within one group's values was 0.63 eV off, against 1.03 eV for predicting no change, but among the metal oxides alone it was hardly better than predicting no change. Barriers for electrons failed the same check (1.6 eV off, no better than no change), and oxynitrides, the interface's own dipole and the other properties are unchecked.", "properties": {"barrier for holes": {"bar": "missed, with an error in a change of 0.63 eV, where 0.5 was allowed and predicting no change gives 1.03", "least_change_taken_as_resolved": "0.65 eV"}}, "failed": {"barrier for electrons": "an error in a change of 1.63 eV, against a bar of 0.50 and 1.60 for predicting no change"}}, "known_limit": "Against 12 measured cases on GaN and SiC, ten of this method's conduction edges were within about 0.8 eV, as often high as low. MgO's was about 3 eV too low, and that of an oxide of Al and Ti 1.5 eV too high. So a change in the barrier for electrons between insulators was no better than predicting none.", "caveats": ["By our own rule, a cell is partly crystallised if its cations' strongest Bragg peak is over half a perfect crystal's. Glassy ones have 0.15 to 0.4 of it, and some lie between.", "The hybrid's gaps of these glasses can miss those of real films by about 2 eV either way. Silica's is 9.9 eV against a measured 8.9 (Afanas'ev and Stesmans, 2000), and MgO's barriers on GaN are 2.3 eV for holes and 0.1 for electrons, against a measured 1.2 and 2.8 (Supardan and colleagues, 2019)."], "against_photoemission": "This very pair wasn't compared. In the check's Al₂O₃ on GaN, the insulator's conduction edge over the channel's valence edge is 0.13 eV above the median of 3 series of measurements (whose values span 0.8 eV), and the barrier for holes is within 0.1 eV of the median of 2 series of measurements (whose values span 0.8 eV). In the check's Al₀.₆₄Ti₀.₃₆O₁.₆₈ on GaN, the insulator's conduction edge over the channel's valence edge is 1.55 eV above one group's measured value, and the barrier for holes is 0.66 eV above one group's measured value. Nitrogen moves the valence edge, and this design may miss by another amount.", "quench_ps": 13.8, "partly_crystallised": false, "strongest_bragg_peak_of_the_cations": 0.185, "barriers_ev": {"electrons": 3.056, "holes": 0.461}, "r2scan_gap_at_one_k_point_ev": 0.907, "largest_force_left_ev_angstrom": 0.024, "structure_from_learned_potential": {"lattice_angstrom": [[9.567, 5.524, 0.0], [-9.567, 5.524, 0.0], [0.0, 0.0, 47.342]], "sites_fractional": [["Ga", 0.9969, 0.4967, 0.5924], ["Ga", 0.1701, 0.8338, 0.5878], ["Ga", 0.9919, 0.998, 0.5945], ["Ga", 0.1683, 0.3384, 0.5912], ["Ga", 0.3307, 0.6671, 0.5921], ["Ga", 0.3266, 0.1586, 0.5964], ["Ga", 0.4937, 0.4911, 0.5933], ["Ga", 0.6607, 0.8288, 0.5924], ["Ga", 0.5048, 0.0029, 0.5883], ["Ga", 0.6617, 0.3293, 0.5912], ["Ga", 0.8363, 0.666, 0.591], ["Ga", 0.8305, 0.1689, 0.5927], ["N", 0.1623, 0.6608, 0.5778], ["N", 0.3357, 0.0033, 0.5782], ["N", 0.1613, 0.1643, 0.5811], ["N", 0.3367, 0.504, 0.5784], ["N", 0.4972, 0.8312, 0.5779], ["N", 0.4918, 0.3259, 0.5797], ["N", 0.6642, 0.6606, 0.5805], ["N", 0.8286, 0.9989, 0.5798], ["N", 0.6689, 0.1682, 0.5768], ["N", 0.8307, 0.4968, 0.579], ["N", 0.0016, 0.8386, 0.5786], ["N", 0.997, 0.332, 0.5786], ["Ga", 0.1662, 0.6647, 0.5369], ["Ga", 0.3342, 0.0022, 0.537], ["Ga", 0.1661, 0.1658, 0.5388], ["Ga", 0.3343, 0.5008, 0.5375], ["Ga", 0.4996, 0.8324, 0.5371], ["Ga", 0.4982, 0.3319, 0.5383], ["Ga", 0.6656, 0.6653, 0.5382], ["Ga", 0.8332, 0.0003, 0.5382], ["Ga", 0.668, 0.1674, 0.5366], ["Ga", 0.8332, 0.4992, 0.5376], ["Ga", 0.9998, 0.8349, 0.5373], ["Ga", 0.9993, 0.3331, 0.5376], ["N", 0.0, 0.5, 0.5243], ["N", 0.1667, 0.8333, 0.5243], ["N", 0.0, 0.0, 0.5243], ["N", 0.1667, 0.3333, 0.5243], ["N", 0.3333, 0.6667, 0.5243], ["N", 0.3333, 0.1667, 0.5243], ["N", 0.5, 0.5, 0.5243], ["N", 0.6667, 0.8333, 0.5243], ["N", 0.5, 0.0, 0.5243], ["N", 0.6667, 0.3333, 0.5243], ["N", 0.8333, 0.6667, 0.5243], ["N", 0.8333, 0.1667, 0.5243], ["Ga", 0.0, 0.5, 0.4829], ["Ga", 0.1667, 0.8333, 0.4829], ["Ga", 0.0, 0.0, 0.4829], ["Ga", 0.1667, 0.3333, 0.4829], ["Ga", 0.3333, 0.6667, 0.4829], ["Ga", 0.3333, 0.1667, 0.4829], ["Ga", 0.5, 0.5, 0.4829], ["Ga", 0.6667, 0.8333, 0.4829], ["Ga", 0.5, 0.0, 0.4829], ["Ga", 0.6667, 0.3333, 0.4829], ["Ga", 0.8333, 0.6667, 0.4829], ["Ga", 0.8333, 0.1667, 0.4829], ["N", 0.1667, 0.6667, 0.4694], ["N", 0.3333, 1.0, 0.4694], ["N", 0.1667, 0.1667, 0.4694], ["N", 0.3333, 0.5, 0.4694], ["N", 0.5, 0.8333, 0.4694], ["N", 0.5, 0.3333, 0.4694], ["N", 0.6667, 0.6667, 0.4694], ["N", 0.8333, 1.0, 0.4694], ["N", 0.6667, 0.1667, 0.4694], ["N", 0.8333, 0.5, 0.4694], ["N", 0.0, 0.8333, 0.4694], ["N", 1.0, 0.3333, 0.4694], ["Ga", 0.1667, 0.6667, 0.4281], ["Ga", 0.3333, 1.0, 0.4281], ["Ga", 0.1667, 0.1667, 0.4281], ["Ga", 0.3333, 0.5, 0.4281], ["Ga", 0.5, 0.8333, 0.4281], ["Ga", 0.5, 0.3333, 0.4281], ["Ga", 0.6667, 0.6667, 0.4281], ["Ga", 0.8333, 1.0, 0.4281], ["Ga", 0.6667, 0.1667, 0.4281], ["Ga", 0.8333, 0.5, 0.4281], ["Ga", 0.0, 0.8333, 0.4281], ["Ga", 1.0, 0.3333, 0.4281], ["N", 0.0, 0.5, 0.4146], ["N", 0.1667, 0.8333, 0.4146], ["N", 0.0, 0.0, 0.4146], ["N", 0.1667, 0.3333, 0.4146], ["N", 0.3333, 0.6667, 0.4146], ["N", 0.3333, 0.1667, 0.4146], ["N", 0.5, 0.5, 0.4146], ["N", 0.6667, 0.8333, 0.4146], ["N", 0.5, 0.0, 0.4146], ["N", 0.6667, 0.3333, 0.4146], ["N", 0.8333, 0.6667, 0.4146], ["N", 0.8333, 0.1667, 0.4146], ["Ga", 0.0, 0.5, 0.3732], ["Ga", 0.1667, 0.8333, 0.3732], ["Ga", 0.0, 0.0, 0.3732], ["Ga", 0.1667, 0.3333, 0.3732], ["Ga", 0.3333, 0.6667, 0.3732], ["Ga", 0.3333, 0.1667, 0.3732], ["Ga", 0.5, 0.5, 0.3732], ["Ga", 0.6667, 0.8333, 0.3732], ["Ga", 0.5, 0.0, 0.3732], ["Ga", 0.6667, 0.3333, 0.3732], ["Ga", 0.8333, 0.6667, 0.3732], ["Ga", 0.8333, 0.1667, 0.3732], ["N", 0.1667, 0.6667, 0.3597], ["N", 0.3333, 1.0, 0.3597], ["N", 0.1667, 0.1667, 0.3597], ["N", 0.3333, 0.5, 0.3597], ["N", 0.5, 0.8333, 0.3597], ["N", 0.5, 0.3333, 0.3597], ["N", 0.6667, 0.6667, 0.3597], ["N", 0.8333, 1.0, 0.3597], ["N", 0.6667, 0.1667, 0.3597], ["N", 0.8333, 0.5, 0.3597], ["N", 0.0, 0.8333, 0.3597], ["N", 1.0, 0.3333, 0.3597], ["H", 0.3333, 1.0, 0.3382], ["H", 0.1667, 0.1667, 0.3382], ["H", 0.3333, 0.5, 0.3382], ["H", 0.5, 0.8333, 0.3382], ["H", 0.6667, 0.6667, 0.3382], ["H", 0.6667, 0.1667, 0.3382], ["H", 0.8333, 0.5, 0.3382], ["H", 0.0, 0.8333, 0.3382], ["H", 1.0, 0.3333, 0.3382], ["Ga", 0.0077, 0.5015, 0.9984], ["Ga", 0.1787, 0.8382, 0.0011], ["Ga", 0.0037, 0.0011, 0.9992], ["Ga", 0.1721, 0.3357, 0.002], ["Ga", 0.3418, 0.6685, 0.0031], ["Ga", 0.3273, 0.1591, 0.0008], ["Ga", 0.508, 0.507, 0.0004], ["Ga", 0.6789, 0.8386, 0.0018], ["Ga", 0.5145, 0.0056, 0.9987], ["Ga", 0.6623, 0.3343, 0.0014], ["Ga", 0.8505, 0.6703, 0.9941], ["Ga", 0.8455, 0.1804, 0.9999], ["N", 0.173, 0.6683, 0.0135], ["N", 0.3477, 0.0024, 0.0138], ["N", 0.1663, 0.1665, 0.0145], ["N", 0.3409, 0.503, 0.0147], ["N", 0.5081, 0.8378, 0.0136], ["N", 0.4961, 0.3325, 0.0129], ["N", 0.6823, 0.6716, 0.0124], ["N", 0.8386, 0.0082, 0.0139], ["N", 0.6727, 0.174, 0.0132], ["N", 0.8354, 0.4991, 0.0109], ["N", 0.0094, 0.8348, 0.0128], ["N", 0.0079, 0.3414, 0.0152], ["Ga", 0.1666, 0.6664, 0.055], ["Ga", 0.3355, 0.0001, 0.055], ["Ga", 0.1656, 0.1659, 0.0552], ["Ga", 0.334, 0.4998, 0.0556], ["Ga", 0.5014, 0.8349, 0.0552], ["Ga", 0.499, 0.333, 0.055], ["Ga", 0.67, 0.6677, 0.0542], ["Ga", 0.8347, 0.0018, 0.0549], ["Ga", 0.6676, 0.1672, 0.0549], ["Ga", 0.8345, 0.5013, 0.0538], ["Ga", 0.0004, 0.8332, 0.054], ["Ga", 0.0005, 0.3343, 0.0554], ["N", 0.0, 0.5, 0.0684], ["N", 0.1667, 0.8333, 0.0684], ["N", 0.0, 0.0, 0.0684], ["N", 0.1667, 0.3333, 0.0684], ["N", 0.3333, 0.6667, 0.0684], ["N", 0.3333, 0.1667, 0.0684], ["N", 0.5, 0.5, 0.0684], ["N", 0.6667, 0.8333, 0.0684], ["N", 0.5, 0.0, 0.0684], ["N", 0.6667, 0.3333, 0.0684], ["N", 0.8333, 0.6667, 0.0684], ["N", 0.8333, 0.1667, 0.0684], ["Ga", 0.0, 0.5, 0.1097], ["Ga", 0.1667, 0.8333, 0.1097], ["Ga", 0.0, 0.0, 0.1097], ["Ga", 0.1667, 0.3333, 0.1097], ["Ga", 0.3333, 0.6667, 0.1097], ["Ga", 0.3333, 0.1667, 0.1097], ["Ga", 0.5, 0.5, 0.1097], ["Ga", 0.6667, 0.8333, 0.1097], ["Ga", 0.5, 0.0, 0.1097], ["Ga", 0.6667, 0.3333, 0.1097], ["Ga", 0.8333, 0.6667, 0.1097], ["Ga", 0.8333, 0.1667, 0.1097], ["N", 0.1667, 0.6667, 0.1232], ["N", 0.3333, 1.0, 0.1232], ["N", 0.1667, 0.1667, 0.1232], ["N", 0.3333, 0.5, 0.1232], ["N", 0.5, 0.8333, 0.1232], ["N", 0.5, 0.3333, 0.1232], ["N", 0.6667, 0.6667, 0.1232], ["N", 0.8333, 1.0, 0.1232], ["N", 0.6667, 0.1667, 0.1232], ["N", 0.8333, 0.5, 0.1232], ["N", 0.0, 0.8333, 0.1232], ["N", 1.0, 0.3333, 0.1232], ["Ga", 0.1667, 0.6667, 0.1646], ["Ga", 0.3333, 1.0, 0.1646], ["Ga", 0.1667, 0.1667, 0.1646], ["Ga", 0.3333, 0.5, 0.1646], ["Ga", 0.5, 0.8333, 0.1646], ["Ga", 0.5, 0.3333, 0.1646], ["Ga", 0.6667, 0.6667, 0.1646], ["Ga", 0.8333, 1.0, 0.1646], ["Ga", 0.6667, 0.1667, 0.1646], ["Ga", 0.8333, 0.5, 0.1646], ["Ga", 0.0, 0.8333, 0.1646], ["Ga", 1.0, 0.3333, 0.1646], ["N", 0.0, 0.5, 0.1781], ["N", 0.1667, 0.8333, 0.1781], ["N", 0.0, 0.0, 0.1781], ["N", 0.1667, 0.3333, 0.1781], ["N", 0.3333, 0.6667, 0.1781], ["N", 0.3333, 0.1667, 0.1781], ["N", 0.5, 0.5, 0.1781], ["N", 0.6667, 0.8333, 0.1781], ["N", 0.5, 0.0, 0.1781], ["N", 0.6667, 0.3333, 0.1781], ["N", 0.8333, 0.6667, 0.1781], ["N", 0.8333, 0.1667, 0.1781], ["Ga", 0.0, 0.5, 0.2194], ["Ga", 0.1667, 0.8333, 0.2194], ["Ga", 0.0, 0.0, 0.2194], ["Ga", 0.1667, 0.3333, 0.2194], ["Ga", 0.3333, 0.6667, 0.2194], ["Ga", 0.3333, 0.1667, 0.2194], ["Ga", 0.5, 0.5, 0.2194], ["Ga", 0.6667, 0.8333, 0.2194], ["Ga", 0.5, 0.0, 0.2194], ["Ga", 0.6667, 0.3333, 0.2194], ["Ga", 0.8333, 0.6667, 0.2194], ["Ga", 0.8333, 0.1667, 0.2194], ["N", 0.1667, 0.6667, 0.233], ["N", 0.3333, 1.0, 0.233], ["N", 0.1667, 0.1667, 0.233], ["N", 0.3333, 0.5, 0.233], ["N", 0.5, 0.8333, 0.233], ["N", 0.5, 0.3333, 0.233], ["N", 0.6667, 0.6667, 0.233], ["N", 0.8333, 1.0, 0.233], ["N", 0.6667, 0.1667, 0.233], ["N", 0.8333, 0.5, 0.233], ["N", 0.0, 0.8333, 0.233], ["N", 1.0, 0.3333, 0.233], ["H", 0.3333, 1.0, 0.2545], ["H", 0.1667, 0.1667, 0.2545], ["H", 0.3333, 0.5, 0.2545], ["H", 0.5, 0.8333, 0.2545], ["H", 0.6667, 0.6667, 0.2545], ["H", 0.6667, 0.1667, 0.2545], ["H", 0.8333, 0.5, 0.2545], ["H", 0.0, 0.8333, 0.2545], ["H", 1.0, 0.3333, 0.2545], ["Al", 0.6954, 0.3994, 0.8949], ["O", 0.9628, 0.2098, 0.7632], ["N", 0.1665, 0.4913, 0.866], ["O", 0.6432, 0.8393, 0.9615], ["O", 0.3427, 0.6905, 0.6316], ["Si", 0.0691, 0.3266, 0.8792], ["N", 0.5056, 0.8412, 0.8086], ["O", 0.4406, 0.4444, 0.6319], ["N", 0.662, 0.6815, 0.8195], ["O", 0.7053, 0.8362, 0.7266], ["Si", 0.9344, 0.8365, 0.9407], ["Al", 0.5007, 0.3294, 0.7157], ["Al", 0.5063, 0.8992, 0.845], ["O", 0.0024, 0.3787, 0.8049], ["O", 0.8476, 0.8571, 0.7783], ["N", 0.8218, 0.1871, 0.6337], ["O", 0.1898, 0.6829, 0.7049], ["O", 0.891, 0.2299, 0.8699], ["Al", 0.3289, 0.3092, 0.8834], ["O", 0.7612, 0.0603, 0.9106], ["Al", 0.8095, 0.0447, 0.8758], ["N", 0.5221, 0.6439, 0.7693], ["O", 0.6553, 0.23, 0.9081], ["O", 0.7067, 0.2377, 0.7967], ["O", 0.6408, 0.2911, 0.6289], ["O", 0.1646, 0.4873, 0.6733], ["O", 0.6743, 0.4303, 0.7225], ["Al", 0.8363, 0.2599, 0.9066], ["O", 0.2774, 0.3402, 0.6706], ["O", 0.7087, 0.9406, 0.6765], ["Al", 0.9032, 0.8087, 0.6537], ["Si", 0.2236, 0.9976, 0.6627], ["O", 0.1185, 0.2297, 0.7178], ["O", 0.3182, 0.7535, 0.7656], ["Si", 0.0539, 0.2783, 0.7915], ["N", 0.8665, 0.2012, 0.9602], ["Si", 0.632, 0.7719, 0.6633], ["N", 0.0258, 0.3273, 0.9138], ["O", 0.144, 0.6697, 0.9132], ["O", 0.5771, 0.0442, 0.9591], ["O", 0.5314, 0.69, 0.9156], ["Al", 0.0922, 0.7739, 0.7074], ["O", 0.3686, 0.3267, 0.9202], ["O", 0.4362, 0.1484, 0.7242], ["O", 0.489, 0.2553, 0.8167], ["Si", 0.8123, 0.5281, 0.7398], ["Al", 0.828, 0.6839, 0.7975], ["Si", 0.0311, 0.3359, 0.9489], ["Al", 0.6764, 0.9642, 0.7148], ["N", 0.0634, 0.8225, 0.6701], ["O", 0.2237, 0.8284, 0.9617], ["O", 0.8588, 0.4241, 0.7572], ["Al", 0.9629, 0.5767, 0.9325], ["O", 0.1025, 0.7477, 0.858], ["Al", 0.6728, 0.6709, 0.9049], ["O", 0.0904, 0.9102, 0.9259], ["O", 0.4882, 0.3161, 0.6787], ["Al", 0.3279, 0.7888, 0.73], ["N", 0.5282, 0.0792, 0.8409], ["O", 0.3673, 0.6785, 0.9602], ["Al", 0.75, 0.8141, 0.8478], ["N", 0.3434, 0.9548, 0.673], ["Al", 0.0453, 0.6853, 0.6425], ["N", 0.0522, 0.1386, 0.8105], ["Si", 0.3352, 0.5613, 0.8535], ["Si", 0.2347, 0.9683, 0.9431], ["O", 0.9373, 0.9676, 0.6352], ["Al", 0.18, 0.6635, 0.8754], ["O", 0.3714, 0.03, 0.9243], ["O", 0.3679, 0.7336, 0.8628], ["O", 0.5525, 0.302, 0.9551], ["O", 0.4755, 0.6567, 0.6716], ["O", 0.159, 0.0061, 0.8429], ["Al", 0.857, 0.404, 0.7964], ["O", 0.7542, 0.1356, 0.7241], ["Si", 0.655, 0.1662, 0.6431], ["Al", 0.0234, 0.3614, 0.6485], ["O", 0.8419, 0.5424, 0.8098], ["O", 0.6513, 0.8268, 0.6305], ["N", 0.0463, 0.5058, 0.9585], ["Al", 0.8867, 0.2793, 0.7396], ["Si", 0.1339, 0.8522, 0.8318], ["O", 0.2165, 0.363, 0.7744], ["Al", 0.704, 0.7459, 0.7552], ["O", 0.7237, 0.6732, 0.8702], ["N", 0.428, 0.4845, 0.8654], ["Si", 0.1396, 0.2091, 0.6857], ["N", 0.9026, 0.6783, 0.9547], ["Al", 0.2142, 0.6715, 0.9467], ["O", 0.7463, 0.728, 0.6703], ["Al", 0.368, 0.8612, 0.6437], ["Si", 0.5048, 0.4089, 0.9391], ["Si", 0.5139, 0.6832, 0.9489], ["O", 0.6607, 0.9047, 0.8598], ["O", 0.2907, 0.5544, 0.7265], ["O", 0.3845, 0.36, 0.7379], ["O", 0.769, 0.6192, 0.7615], ["Si", 0.3898, 0.3045, 0.6532], ["O", 0.2541, 0.8402, 0.8143], ["Si", 0.0782, 0.0981, 0.8446], ["Al", 0.324, 0.5288, 0.6517], ["O", 0.4913, 0.9155, 0.7155], ["Al", 0.3208, 0.0406, 0.7522], ["O", 0.937, 0.6466, 0.7211], ["O", 0.5266, 0.0083, 0.6282], ["O", 0.6352, 0.3872, 0.8599], ["O", 0.2024, 0.8201, 0.6261], ["Al", 0.0194, 0.9841, 0.7873], ["N", 0.1419, 0.2257, 0.87], ["O", 0.6308, 0.152, 0.6761], ["O", 0.9291, 0.9429, 0.9639], ["N", 0.2998, 0.1414, 0.6366], ["O", 0.1714, 0.3985, 0.6273], ["O", 0.1772, 0.0746, 0.7626], ["Al", 0.5354, 0.1485, 0.9362], ["O", 0.0045, 0.407, 0.7161], ["O", 0.0049, 0.1965, 0.6679], ["N", 0.517, 0.538, 0.9611], ["Si", 0.3791, 0.8622, 0.7915], ["O", 0.2435, 0.0741, 0.9674], ["O", 0.1679, 0.0783, 0.6844], ["O", 0.6365, 0.4962, 0.9152], ["O", 0.3914, 0.1986, 0.8731], ["Al", 0.4844, 0.0592, 0.698], ["Al", 0.5961, 0.5309, 0.8481], ["O", 0.0033, 0.5102, 0.6337], ["O", 0.3697, 0.5742, 0.8195], ["O", 0.1631, 0.3378, 0.9639], ["Al", 0.7298, 0.0258, 0.9472], ["Al", 0.2046, 0.2372, 0.7484], ["O", 0.01, 0.8303, 0.8081], ["Si", 0.546, 0.1474, 0.8048], ["O", 0.8983, 0.6885, 0.628], ["O", 0.8673, 0.4578, 0.9054], ["Al", 0.3682, 0.5054, 0.7536], ["Si", 0.5006, 0.2151, 0.8498], ["O", 0.2267, 0.8858, 0.7319], ["O", 0.9104, 0.9785, 0.8568], ["Si", 0.1564, 0.5194, 0.707], ["Al", 0.8481, 0.0521, 0.6523], ["O", 0.8209, 0.8147, 0.9172], ["Si", 0.5144, 0.6894, 0.8028], ["N", 0.4331, 0.0313, 0.7803]]}, "structure_after_r2scan": {"lattice_angstrom": [[9.567, 5.524, 0.0], [-9.567, 5.524, 0.0], [0.0, 0.0, 47.342]], "sites_fractional": [["Ga", 0.9949, 0.4948, 0.5931], ["Ga", 0.1671, 0.8312, 0.5885], ["Ga", 0.9886, 0.9954, 0.5951], ["Ga", 0.165, 0.3363, 0.592], ["Ga", 0.3282, 0.6647, 0.5929], ["Ga", 0.3234, 0.1562, 0.5971], ["Ga", 0.4907, 0.4885, 0.594], ["Ga", 0.6572, 0.8252, 0.5929], ["Ga", 0.5017, 0.9999, 0.589], ["Ga", 0.659, 0.3266, 0.5917], ["Ga", 0.8333, 0.6634, 0.5914], ["Ga", 0.827, 0.1661, 0.5934], ["N", 0.1601, 0.6586, 0.578], ["N", 0.333, 0.0009, 0.5785], ["N", 0.1586, 0.1625, 0.5814], ["N", 0.3339, 0.5016, 0.5789], ["N", 0.4945, 0.8287, 0.5781], ["N", 0.4895, 0.3239, 0.5799], ["N", 0.6617, 0.6579, 0.5806], ["N", 0.8254, 0.9961, 0.5801], ["N", 0.6658, 0.1654, 0.5771], ["N", 0.8286, 0.4945, 0.5792], ["N", 0.9991, 0.8366, 0.579], ["N", 0.9939, 0.3299, 0.5789], ["Ga", 0.166, 0.6645, 0.5373], ["Ga", 0.334, 0.002, 0.5375], ["Ga", 0.1656, 0.1656, 0.5392], ["Ga", 0.334, 0.5007, 0.5379], ["Ga", 0.4993, 0.8322, 0.5374], ["Ga", 0.4978, 0.3317, 0.5386], ["Ga", 0.6652, 0.6648, 0.5385], ["Ga", 0.8327, 0.0, 0.5386], ["Ga", 0.6676, 0.1671, 0.5369], ["Ga", 0.833, 0.4989, 0.5379], ["Ga", 0.9996, 0.8349, 0.5376], ["Ga", 0.9989, 0.3329, 0.5379], ["N", 0.0, 0.5, 0.5243], ["N", 0.1667, 0.8333, 0.5243], ["N", 0.0, 0.0, 0.5243], ["N", 0.1667, 0.3333, 0.5243], ["N", 0.3333, 0.6667, 0.5243], ["N", 0.3333, 0.1667, 0.5243], ["N", 0.5, 0.5, 0.5243], ["N", 0.6667, 0.8333, 0.5243], ["N", 0.5, 0.0, 0.5243], ["N", 0.6667, 0.3333, 0.5243], ["N", 0.8333, 0.6667, 0.5243], ["N", 0.8333, 0.1667, 0.5243], ["Ga", 0.0, 0.5, 0.4829], ["Ga", 0.1667, 0.8333, 0.4829], ["Ga", 0.0, 0.0, 0.4829], ["Ga", 0.1667, 0.3333, 0.4829], ["Ga", 0.3333, 0.6667, 0.4829], ["Ga", 0.3333, 0.1667, 0.4829], ["Ga", 0.5, 0.5, 0.4829], ["Ga", 0.6667, 0.8333, 0.4829], ["Ga", 0.5, 0.0, 0.4829], ["Ga", 0.6667, 0.3333, 0.4829], ["Ga", 0.8333, 0.6667, 0.4829], ["Ga", 0.8333, 0.1667, 0.4829], ["N", 0.1667, 0.6667, 0.4694], ["N", 0.3333, 1.0, 0.4694], ["N", 0.1667, 0.1667, 0.4694], ["N", 0.3333, 0.5, 0.4694], ["N", 0.5, 0.8333, 0.4694], ["N", 0.5, 0.3333, 0.4694], ["N", 0.6667, 0.6667, 0.4694], ["N", 0.8333, 1.0, 0.4694], ["N", 0.6667, 0.1667, 0.4694], ["N", 0.8333, 0.5, 0.4694], ["N", 0.0, 0.8333, 0.4694], ["N", 1.0, 0.3333, 0.4694], ["Ga", 0.1667, 0.6667, 0.4281], ["Ga", 0.3333, 1.0, 0.4281], ["Ga", 0.1667, 0.1667, 0.4281], ["Ga", 0.3333, 0.5, 0.4281], ["Ga", 0.5, 0.8333, 0.4281], ["Ga", 0.5, 0.3333, 0.4281], ["Ga", 0.6667, 0.6667, 0.4281], ["Ga", 0.8333, 1.0, 0.4281], ["Ga", 0.6667, 0.1667, 0.4281], ["Ga", 0.8333, 0.5, 0.4281], ["Ga", 0.0, 0.8333, 0.4281], ["Ga", 1.0, 0.3333, 0.4281], ["N", 0.0, 0.5, 0.4146], ["N", 0.1667, 0.8333, 0.4146], ["N", 0.0, 0.0, 0.4146], ["N", 0.1667, 0.3333, 0.4146], ["N", 0.3333, 0.6667, 0.4146], ["N", 0.3333, 0.1667, 0.4146], ["N", 0.5, 0.5, 0.4146], ["N", 0.6667, 0.8333, 0.4146], ["N", 0.5, 0.0, 0.4146], ["N", 0.6667, 0.3333, 0.4146], ["N", 0.8333, 0.6667, 0.4146], ["N", 0.8333, 0.1667, 0.4146], ["Ga", 0.0, 0.5, 0.3732], ["Ga", 0.1667, 0.8333, 0.3732], ["Ga", 0.0, 0.0, 0.3732], ["Ga", 0.1667, 0.3333, 0.3732], ["Ga", 0.3333, 0.6667, 0.3732], ["Ga", 0.3333, 0.1667, 0.3732], ["Ga", 0.5, 0.5, 0.3732], ["Ga", 0.6667, 0.8333, 0.3732], ["Ga", 0.5, 0.0, 0.3732], ["Ga", 0.6667, 0.3333, 0.3732], ["Ga", 0.8333, 0.6667, 0.3732], ["Ga", 0.8333, 0.1667, 0.3732], ["N", 0.1667, 0.6667, 0.3597], ["N", 0.3333, 1.0, 0.3597], ["N", 0.1667, 0.1667, 0.3597], ["N", 0.3333, 0.5, 0.3597], ["N", 0.5, 0.8333, 0.3597], ["N", 0.5, 0.3333, 0.3597], ["N", 0.6667, 0.6667, 0.3597], ["N", 0.8333, 1.0, 0.3597], ["N", 0.6667, 0.1667, 0.3597], ["N", 0.8333, 0.5, 0.3597], ["N", 0.0, 0.8333, 0.3597], ["N", 1.0, 0.3333, 0.3597], ["H", 0.3333, 1.0, 0.3382], ["H", 0.1667, 0.1667, 0.3382], ["H", 0.3333, 0.5, 0.3382], ["H", 0.5, 0.8333, 0.3382], ["H", 0.6667, 0.6667, 0.3382], ["H", 0.6667, 0.1667, 0.3382], ["H", 0.8333, 0.5, 0.3382], ["H", 0.0, 0.8333, 0.3382], ["H", 1.0, 0.3333, 0.3382], ["Ga", 0.0058, 0.5008, 0.9985], ["Ga", 0.177, 0.8385, 0.0009], ["Ga", 0.0033, 0.0005, 0.9993], ["Ga", 0.17, 0.336, 0.0013], ["Ga", 0.3406, 0.6696, 0.0028], ["Ga", 0.3268, 0.16, 0.9998], ["Ga", 0.5068, 0.5081, 0.9997], ["Ga", 0.6793, 0.8405, 0.0009], ["Ga", 0.5119, 0.0067, 0.9984], ["Ga", 0.6641, 0.3346, 0.0032], ["Ga", 0.8485, 0.6704, 0.9942], ["Ga", 0.8446, 0.1789, 0.0], ["N", 0.1722, 0.6688, 0.0135], ["N", 0.346, 0.0034, 0.0136], ["N", 0.1666, 0.1678, 0.0141], ["N", 0.3393, 0.5034, 0.0144], ["N", 0.5075, 0.839, 0.0134], ["N", 0.4961, 0.3337, 0.0126], ["N", 0.6806, 0.6726, 0.0122], ["N", 0.8383, 0.0079, 0.0142], ["N", 0.6716, 0.1724, 0.0137], ["N", 0.8357, 0.5006, 0.0116], ["N", 0.0086, 0.8344, 0.0131], ["N", 0.0067, 0.3411, 0.0153], ["Ga", 0.1667, 0.6665, 0.0549], ["Ga", 0.3354, 0.0004, 0.0547], ["Ga", 0.1656, 0.1662, 0.0549], ["Ga", 0.3336, 0.4997, 0.0552], ["Ga", 0.5014, 0.8351, 0.0549], ["Ga", 0.4982, 0.3332, 0.0548], ["Ga", 0.67, 0.6681, 0.0538], ["Ga", 0.8343, 0.0014, 0.0548], ["Ga", 0.6673, 0.1665, 0.055], ["Ga", 0.8348, 0.5018, 0.0541], ["Ga", 0.0003, 0.8331, 0.0541], ["Ga", 0.0005, 0.3343, 0.0553], ["N", 0.0, 0.5, 0.0684], ["N", 0.1667, 0.8333, 0.0684], ["N", 0.0, 0.0, 0.0684], ["N", 0.1667, 0.3333, 0.0684], ["N", 0.3333, 0.6667, 0.0684], ["N", 0.3333, 0.1667, 0.0684], ["N", 0.5, 0.5, 0.0684], ["N", 0.6667, 0.8333, 0.0684], ["N", 0.5, 0.0, 0.0684], ["N", 0.6667, 0.3333, 0.0684], ["N", 0.8333, 0.6667, 0.0684], ["N", 0.8333, 0.1667, 0.0684], ["Ga", 0.0, 0.5, 0.1097], ["Ga", 0.1667, 0.8333, 0.1097], ["Ga", 0.0, 0.0, 0.1097], ["Ga", 0.1667, 0.3333, 0.1097], ["Ga", 0.3333, 0.6667, 0.1097], ["Ga", 0.3333, 0.1667, 0.1097], ["Ga", 0.5, 0.5, 0.1097], ["Ga", 0.6667, 0.8333, 0.1097], ["Ga", 0.5, 0.0, 0.1097], ["Ga", 0.6667, 0.3333, 0.1097], ["Ga", 0.8333, 0.6667, 0.1097], ["Ga", 0.8333, 0.1667, 0.1097], ["N", 0.1667, 0.6667, 0.1232], ["N", 0.3333, 1.0, 0.1232], ["N", 0.1667, 0.1667, 0.1232], ["N", 0.3333, 0.5, 0.1232], ["N", 0.5, 0.8333, 0.1232], ["N", 0.5, 0.3333, 0.1232], ["N", 0.6667, 0.6667, 0.1232], ["N", 0.8333, 1.0, 0.1232], ["N", 0.6667, 0.1667, 0.1232], ["N", 0.8333, 0.5, 0.1232], ["N", 0.0, 0.8333, 0.1232], ["N", 1.0, 0.3333, 0.1232], ["Ga", 0.1667, 0.6667, 0.1646], ["Ga", 0.3333, 1.0, 0.1646], ["Ga", 0.1667, 0.1667, 0.1646], ["Ga", 0.3333, 0.5, 0.1646], ["Ga", 0.5, 0.8333, 0.1646], ["Ga", 0.5, 0.3333, 0.1646], ["Ga", 0.6667, 0.6667, 0.1646], ["Ga", 0.8333, 1.0, 0.1646], ["Ga", 0.6667, 0.1667, 0.1646], ["Ga", 0.8333, 0.5, 0.1646], ["Ga", 0.0, 0.8333, 0.1646], ["Ga", 1.0, 0.3333, 0.1646], ["N", 0.0, 0.5, 0.1781], ["N", 0.1667, 0.8333, 0.1781], ["N", 0.0, 0.0, 0.1781], ["N", 0.1667, 0.3333, 0.1781], ["N", 0.3333, 0.6667, 0.1781], ["N", 0.3333, 0.1667, 0.1781], ["N", 0.5, 0.5, 0.1781], ["N", 0.6667, 0.8333, 0.1781], ["N", 0.5, 0.0, 0.1781], ["N", 0.6667, 0.3333, 0.1781], ["N", 0.8333, 0.6667, 0.1781], ["N", 0.8333, 0.1667, 0.1781], ["Ga", 0.0, 0.5, 0.2194], ["Ga", 0.1667, 0.8333, 0.2194], ["Ga", 0.0, 0.0, 0.2194], ["Ga", 0.1667, 0.3333, 0.2194], ["Ga", 0.3333, 0.6667, 0.2194], ["Ga", 0.3333, 0.1667, 0.2194], ["Ga", 0.5, 0.5, 0.2194], ["Ga", 0.6667, 0.8333, 0.2194], ["Ga", 0.5, 0.0, 0.2194], ["Ga", 0.6667, 0.3333, 0.2194], ["Ga", 0.8333, 0.6667, 0.2194], ["Ga", 0.8333, 0.1667, 0.2194], ["N", 0.1667, 0.6667, 0.233], ["N", 0.3333, 1.0, 0.233], ["N", 0.1667, 0.1667, 0.233], ["N", 0.3333, 0.5, 0.233], ["N", 0.5, 0.8333, 0.233], ["N", 0.5, 0.3333, 0.233], ["N", 0.6667, 0.6667, 0.233], ["N", 0.8333, 1.0, 0.233], ["N", 0.6667, 0.1667, 0.233], ["N", 0.8333, 0.5, 0.233], ["N", 0.0, 0.8333, 0.233], ["N", 1.0, 0.3333, 0.233], ["H", 0.3333, 1.0, 0.2545], ["H", 0.1667, 0.1667, 0.2545], ["H", 0.3333, 0.5, 0.2545], ["H", 0.5, 0.8333, 0.2545], ["H", 0.6667, 0.6667, 0.2545], ["H", 0.6667, 0.1667, 0.2545], ["H", 0.8333, 0.5, 0.2545], ["H", 0.0, 0.8333, 0.2545], ["H", 1.0, 0.3333, 0.2545], ["Al", 0.6843, 0.403, 0.8943], ["O", 0.9476, 0.2087, 0.7639], ["N", 0.1569, 0.4948, 0.8664], ["O", 0.6341, 0.8438, 0.9613], ["O", 0.3356, 0.6862, 0.6323], ["Si", 0.0584, 0.3293, 0.8789], ["N", 0.4948, 0.8436, 0.809], ["O", 0.4327, 0.4386, 0.6322], ["N", 0.6506, 0.6836, 0.8196], ["O", 0.7009, 0.8332, 0.7264], ["Si", 0.9225, 0.83, 0.9411], ["Al", 0.4913, 0.3248, 0.7166], ["Al", 0.4954, 0.9022, 0.8454], ["O", 0.9923, 0.3784, 0.8056], ["O", 0.8385, 0.8549, 0.7784], ["N", 0.816, 0.1827, 0.6344], ["O", 0.174, 0.6764, 0.7057], ["O", 0.8802, 0.2341, 0.8693], ["Al", 0.3182, 0.3154, 0.8827], ["O", 0.7479, 0.0649, 0.9099], ["Al", 0.7978, 0.049, 0.875], ["N", 0.5104, 0.6461, 0.7695], ["O", 0.6428, 0.2337, 0.9076], ["O", 0.6952, 0.2395, 0.7974], ["O", 0.6345, 0.2849, 0.6291], ["O", 0.1563, 0.483, 0.6743], ["O", 0.6649, 0.4271, 0.723], ["Al", 0.8243, 0.2643, 0.9052], ["O", 0.2695, 0.3363, 0.6713], ["O", 0.6988, 0.9347, 0.6764], ["Al", 0.8952, 0.8041, 0.6544], ["Si", 0.2165, 0.9935, 0.6638], ["O", 0.1116, 0.226, 0.719], ["O", 0.3002, 0.7508, 0.767], ["Si", 0.0413, 0.2766, 0.7919], ["N", 0.8584, 0.197, 0.9606], ["Si", 0.6235, 0.7647, 0.664], ["N", 0.0117, 0.3268, 0.9135], ["O", 0.1344, 0.6677, 0.9135], ["O", 0.5661, 0.0492, 0.9588], ["O", 0.5209, 0.694, 0.9154], ["Al", 0.0801, 0.7706, 0.7085], ["O", 0.3512, 0.3352, 0.9197], ["O", 0.427, 0.1438, 0.7246], ["O", 0.4741, 0.2543, 0.8167], ["Si", 0.8003, 0.5259, 0.7409], ["Al", 0.8177, 0.684, 0.7982], ["Si", 0.0201, 0.3322, 0.9485], ["Al", 0.6651, 0.9578, 0.7156], ["N", 0.0557, 0.8195, 0.6707], ["O", 0.2152, 0.8259, 0.9616], ["O", 0.8481, 0.4222, 0.7578], ["Al", 0.9546, 0.574, 0.9323], ["O", 0.0906, 0.75, 0.8594], ["Al", 0.6606, 0.6727, 0.9043], ["O", 0.0778, 0.9059, 0.9261], ["O", 0.4795, 0.3122, 0.6795], ["Al", 0.3144, 0.7801, 0.7312], ["N", 0.5168, 0.082, 0.8415], ["O", 0.3591, 0.6787, 0.9605], ["Al", 0.7401, 0.8176, 0.8476], ["N", 0.3366, 0.9511, 0.6735], ["Al", 0.0393, 0.6822, 0.6435], ["N", 0.041, 0.1376, 0.8106], ["Si", 0.3254, 0.5655, 0.8536], ["Si", 0.2234, 0.9633, 0.9426], ["O", 0.9282, 0.9629, 0.6355], ["Al", 0.1708, 0.6659, 0.8756], ["O", 0.3579, 0.0239, 0.9231], ["O", 0.3573, 0.7371, 0.8633], ["O", 0.5291, 0.2983, 0.9533], ["O", 0.4669, 0.6502, 0.6726], ["O", 0.1491, 0.0087, 0.8437], ["Al", 0.8473, 0.404, 0.7972], ["O", 0.7395, 0.1295, 0.7248], ["Si", 0.6484, 0.1608, 0.6438], ["Al", 0.0165, 0.3582, 0.6497], ["O", 0.8351, 0.5444, 0.8102], ["O", 0.6378, 0.8088, 0.6306], ["N", 0.0377, 0.5028, 0.9586], ["Al", 0.8712, 0.2757, 0.7404], ["Si", 0.1227, 0.854, 0.833], ["O", 0.2047, 0.3603, 0.7748], ["Al", 0.6928, 0.7434, 0.7558], ["O", 0.7163, 0.6776, 0.8701], ["N", 0.4201, 0.4913, 0.8656], ["Si", 0.133, 0.2057, 0.687], ["N", 0.8942, 0.6732, 0.9549], ["Al", 0.2046, 0.6683, 0.9467], ["O", 0.739, 0.7224, 0.6712], ["Al", 0.361, 0.8572, 0.6445], ["Si", 0.4897, 0.4107, 0.9379], ["Si", 0.5067, 0.6866, 0.9487], ["O", 0.6497, 0.9063, 0.8599], ["O", 0.2779, 0.5536, 0.7277], ["O", 0.3767, 0.3585, 0.7387], ["O", 0.7541, 0.6145, 0.7624], ["Si", 0.3816, 0.3, 0.6539], ["O", 0.2425, 0.8415, 0.8156], ["Si", 0.0676, 0.0999, 0.8448], ["Al", 0.3153, 0.5238, 0.6529], ["O", 0.4793, 0.9061, 0.7162], ["Al", 0.3101, 0.0364, 0.7527], ["O", 0.925, 0.646, 0.7225], ["O", 0.5213, 0.0029, 0.6287], ["O", 0.6245, 0.391, 0.8593], ["O", 0.1958, 0.8155, 0.6266], ["Al", 0.0088, 0.9824, 0.788], ["N", 0.1313, 0.2293, 0.8696], ["O", 0.6214, 0.1462, 0.6767], ["O", 0.9185, 0.9321, 0.9654], ["N", 0.2917, 0.1367, 0.6372], ["O", 0.1637, 0.3939, 0.628], ["O", 0.1669, 0.0707, 0.7634], ["Al", 0.5195, 0.1491, 0.9351], ["O", 0.9905, 0.3981, 0.716], ["O", 0.9982, 0.1929, 0.6692], ["N", 0.5102, 0.5416, 0.9606], ["Si", 0.3658, 0.8616, 0.7924], ["O", 0.2352, 0.0695, 0.9672], ["O", 0.1603, 0.0747, 0.6851], ["O", 0.6224, 0.4971, 0.9144], ["O", 0.3821, 0.2043, 0.8736], ["Al", 0.4762, 0.0531, 0.699], ["Al", 0.5862, 0.5356, 0.848], ["O", 0.9972, 0.5068, 0.6341], ["O", 0.3582, 0.5771, 0.8196], ["O", 0.1528, 0.3341, 0.9634], ["Al", 0.7161, 0.0299, 0.9462], ["Al", 0.1984, 0.2348, 0.7497], ["O", 0.9979, 0.8307, 0.8095], ["Si", 0.534, 0.1477, 0.8053], ["O", 0.8925, 0.6851, 0.6285], ["O", 0.8558, 0.459, 0.9049], ["Al", 0.3572, 0.5031, 0.7546], ["Si", 0.489, 0.218, 0.8499], ["O", 0.217, 0.883, 0.7321], ["O", 0.8994, 0.9821, 0.8569], ["Si", 0.1431, 0.5142, 0.7079], ["Al", 0.8433, 0.0496, 0.6537], ["O", 0.8075, 0.8112, 0.9183], ["Si", 0.5036, 0.6922, 0.803], ["N", 0.4222, 0.0302, 0.7809]]}, "definitions": "The barrier for holes is the channel's valence edge less the insulator's, and that for electrons is the insulator's conduction edge less the channel's. By our own rule, the glass's valence edge passes over one filled level for every 20 anions, which in oxides usually puts it 0.2 to 0.7 eV under the highest, and with nitrogen can put it further. Its conduction edge passes over up to as many empty levels that are spread over fewer than ten atoms.", "run_times": ["r²SCAN and HSE06 on the channel's crystal (4 atoms): 11 s on 16 vCPUs (Intel Xeon).", "melt, quench and vibrations of the glass with PET-MAD, 6 runs (122 atoms): 1,473 to 1,569 s each on 4 vCPUs (Intel Xeon).", "r²SCAN relaxation of the glass in the DFT code, 6 runs (122 atoms): 117 to 403 s each on 16 vCPUs (AMD EPYC, Intel Xeon).", "levels of the glass in the DFT code, once with HSE06 and twice with dielectric-dependent PBE0, 6 runs (122 atoms): 204 to 504 s each on 16 vCPUs (Intel Xeon).", "melt and quench of the insulator on the channel with PET-MAD, 10 runs (311 atoms): 795 to 2,153 s each on 16 vCPUs (AMD EPYC, Intel Xeon).", "r²SCAN relaxation of the stack in the DFT code, 10 runs (401 atoms): 369 to 894 s each on 16 vCPUs (AMD EPYC, Intel Xeon)."]}